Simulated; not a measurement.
{"material": "amorphous AlDyO₃ on GaN", "family": "amorphous insulators on GaN and silicon carbide", "design": {"channel": "GaN", "host": "Al", "guest": "Dy", "share": 0.5, "nitrogen": 0}, "what": "one cell of amorphous AlDyO₃", "formula": "Al22Dy22O66", "method": "Quenched from the melt with the learned potential PET-MAD, which also gave the vibrations, and relaxed with its cell in r²SCAN (our DFT code). The gap with vibrations is from one snapshot, so its difference from the gap at rest is noisy. A gap is at Γ. It passes over one filled level for every 20 anions, and up to as many empty ones that are spread over fewer than ten atoms. The optical permittivity is from r²SCAN in VASP.", "check_against_measurements": {"summary": "Barriers for holes were compared with 18 photoemission values from three groups, mostly of simple oxides on GaN. A change of insulator within one group's values was 0.63 eV off, against 1.03 eV for predicting no change, but among the metal oxides alone it was hardly better than predicting no change. Barriers for electrons failed the same check (1.6 eV off, no better than no change), and oxynitrides, the interface's own dipole and the other properties are unchecked.", "properties": {"barrier for holes": {"bar": "missed, with an error in a change of 0.63 eV, where 0.5 was allowed and predicting no change gives 1.03", "least_change_taken_as_resolved": "0.65 eV"}}, "failed": {"barrier for electrons": "an error in a change of 1.63 eV, against a bar of 0.50 and 1.60 for predicting no change"}}, "known_limit": "Against 12 measured cases on GaN and SiC, ten of this method's conduction edges were within about 0.8 eV, as often high as low. MgO's was about 3 eV too low, and that of an oxide of Al and Ti 1.5 eV too high. So a change in the barrier for electrons between insulators was no better than predicting none. Where our DFT code holds a lanthanide's 4f shell in the core, it uses pslibrary's PAW files with an added f projector. That projector was set by agreement with VASP, so a repeat in VASP isn't wholly independent.", "caveats": ["The learned potential treated Dy as Y. DFT has Dy with its 4f shell in the core, so the edges leave out any 4f levels.", "By our own rule, a cell is partly crystallised if its cations' strongest Bragg peak is over half a perfect crystal's. Glassy ones have 0.15 to 0.4 of it, and some lie between.", "The hybrid's gaps of these glasses can miss those of real films by about 2 eV either way. Silica's is 9.9 eV against a measured 8.9 (Afanas'ev and Stesmans, 2000), and MgO's barriers on GaN are 2.3 eV for holes and 0.1 for electrons, against a measured 1.2 and 2.8 (Supardan and colleagues, 2019)."], "quench_ps": 13.8, "partly_crystallised": false, "density_g_cm3": 5.996, "optical_permittivity_zz": 3.306, "gap_ev": {"r2scan": 4.28, "hse06": 5.293, "dielectric_dependent_pbe0": 6.52, "dielectric_dependent_pbe0_with_vibrations": 6.343}, "cations": {"Al": {"anions_around": 4.227, "median_bond_angstrom": 1.778}, "Dy": {"anions_around": 6.409, "median_bond_angstrom": 2.305}}, "largest_force_left_ev_angstrom": 0.025, "structure_from_learned_potential": {"lattice_angstrom": [[11.356, 0.0, 0.0], [0.0, 11.356, 0.0], [0.0, 0.0, 11.356]], "sites_fractional": [["O", 0.2481, 0.9335, 0.2439], ["O", 0.2356, 0.3729, 0.8865], ["O", 0.3751, 0.0183, 0.0591], ["Dy", 0.4228, 0.4234, 0.4964], ["O", 0.3752, 0.1302, 0.5885], ["Al", 0.0934, 0.9281, 0.2819], ["O", 0.6992, 0.5323, 0.3701], ["O", 0.6096, 0.0388, 0.5139], ["O", 0.9146, 0.4234, 0.4869], ["Dy", 0.116, 0.6701, 0.0912], ["O", 0.6786, 0.4992, 0.7779], ["Al", 0.842, 0.409, 0.0404], ["O", 0.3252, 0.3385, 0.1137], ["O", 0.1951, 0.8769, 0.9452], ["Al", 0.7412, 0.8153, 0.8733], ["O", 0.4596, 0.4552, 0.9121], ["Al", 0.3927, 0.3001, 0.2537], ["Dy", 0.8805, 0.8565, 0.1205], ["Al", 0.7059, 0.0526, 0.3895], ["Al", 0.2783, 0.0651, 0.1677], ["Al", 0.4371, 0.0764, 0.9288], ["O", 0.9326, 0.2864, 0.07], ["O", 0.8742, 0.4923, 0.9136], ["Al", 0.8206, 0.5598, 0.783], ["O", 0.0346, 0.781, 0.2271], ["O", 0.0986, 0.8431, 0.4217], ["O", 0.7637, 0.099, 0.127], ["O", 0.3041, 0.6639, 0.0687], ["O", 0.5409, 0.2812, 0.4571], ["O", 0.0679, 0.0667, 0.3698], ["O", 0.6465, 0.8501, 0.7568], ["Al", 0.0717, 0.7021, 0.3634], ["O", 0.757, 0.732, 0.2244], ["O", 0.3093, 0.6346, 0.6023], ["O", 0.6842, 0.3929, 0.0154], ["O", 0.2844, 0.3528, 0.3785], ["Dy", 0.2048, 0.18, 0.4365], ["Dy", 0.3781, 0.6157, 0.2357], ["Dy", 0.63, 0.4155, 0.2071], ["O", 0.5846, 0.0638, 0.003], ["Dy", 0.341, 0.5436, 0.7808], ["O", 0.1744, 0.6016, 0.2906], ["O", 0.891, 0.947, 0.6847], ["O", 0.1698, 0.1245, 0.0731], ["O", 0.0366, 0.2981, 0.7619], ["Dy", 0.2314, 0.2524, 0.7204], ["O", 0.9901, 0.9937, 0.1775], ["Al", 0.4307, 0.7102, 0.5324], ["Dy", 0.0108, 0.9692, 0.5307], ["O", 0.6677, 0.7562, 0.9978], ["O", 0.2722, 0.0962, 0.8433], ["O", 0.8799, 0.2283, 0.6047], ["O", 0.6029, 0.0126, 0.2765], ["Dy", 0.5996, 0.5729, 0.9405], ["Al", 0.3687, 0.3432, 0.9657], ["O", 0.4256, 0.8371, 0.6276], ["Dy", 0.452, 0.901, 0.3367], ["Al", 0.4976, 0.8254, 0.7639], ["Al", 0.1658, 0.6847, 0.6364], ["O", 0.7686, 0.1934, 0.3592], ["O", 0.938, 0.6143, 0.3656], ["O", 0.3345, 0.1515, 0.2821], ["Dy", 0.3717, 0.8265, 0.0035], ["Dy", 0.925, 0.163, 0.2341], ["O", 0.5369, 0.2445, 0.1911], ["Dy", 0.1254, 0.3176, 0.0968], ["O", 0.8348, 0.7139, 0.8036], ["O", 0.8239, 0.9606, 0.4333], ["O", 0.0719, 0.6271, 0.5253], ["Dy", 0.9138, 0.132, 0.7687], ["Al", 0.8133, 0.5956, 0.2788], ["O", 0.4578, 0.701, 0.8485], ["O", 0.1244, 0.3306, 0.5503], ["Al", 0.6066, 0.1112, 0.1559], ["O", 0.1462, 0.0866, 0.6104], ["O", 0.0717, 0.2938, 0.2786], ["O", 0.7631, 0.1795, 0.8723], ["Al", 0.6237, 0.7314, 0.1462], ["Al", 0.7387, 0.0716, 0.9764], ["Dy", 0.1022, 0.4427, 0.3879], ["Al", 0.9178, 0.5778, 0.5304], ["Al", 0.9816, 0.3473, 0.6166], ["Al", 0.5265, 0.164, 0.563], ["O", 0.7889, 0.6684, 0.5522], ["O", 0.567, 0.5879, 0.1354], ["O", 0.5272, 0.583, 0.545], ["Dy", 0.7398, 0.3112, 0.5066], ["Al", 0.1695, 0.0333, 0.9458], ["O", 0.4897, 0.8023, 0.1786], ["O", 0.4583, 0.4469, 0.2907], ["Dy", 0.286, 0.9726, 0.6877], ["O", 0.3777, 0.7336, 0.3891], ["O", 0.9754, 0.757, 0.9955], ["O", 0.623, 0.239, 0.6606], ["O", 0.9306, 0.507, 0.6838], ["Al", 0.6549, 0.6378, 0.4766], ["Dy", 0.731, 0.8737, 0.5798], ["O", 0.594, 0.7816, 0.4598], ["O", 0.8095, 0.9382, 0.9381], ["O", 0.0359, 0.0314, 0.8722], ["Dy", 0.057, 0.4691, 0.8553], ["O", 0.1557, 0.6151, 0.7783], ["O", 0.4521, 0.2282, 0.9026], ["Dy", 0.6212, 0.3105, 0.8359], ["Dy", 0.0102, 0.8438, 0.8299], ["O", 0.1375, 0.8353, 0.6702], ["O", 0.4361, 0.9433, 0.8412], ["O", 0.3579, 0.3887, 0.6715], ["O", 0.8221, 0.4845, 0.1758], ["O", 0.0804, 0.4935, 0.0434]]}, "structure_after_r2scan": {"lattice_angstrom": [[11.404, 0.413, 0.03], [0.413, 11.124, -0.169], [0.03, -0.169, 11.424]], "sites_fractional": [["O", 0.2198, 0.907, 0.2042], ["O", 0.2377, 0.3879, 0.8843], ["O", 0.3661, 0.0236, 0.0591], ["Dy", 0.4171, 0.4298, 0.4968], ["O", 0.3876, 0.1588, 0.5748], ["Al", 0.0825, 0.9242, 0.2843], ["O", 0.7019, 0.5271, 0.3696], ["O", 0.6111, 0.04, 0.4882], ["O", 0.9242, 0.4123, 0.485], ["Dy", 0.1219, 0.6732, 0.1034], ["O", 0.6717, 0.4995, 0.7719], ["Al", 0.831, 0.3993, 0.0286], ["O", 0.3227, 0.3233, 0.1099], ["O", 0.2072, 0.8843, 0.9128], ["Al", 0.7336, 0.8142, 0.8771], ["O", 0.456, 0.4561, 0.9188], ["Al", 0.388, 0.2942, 0.2519], ["Dy", 0.8704, 0.8528, 0.1253], ["Al", 0.7303, 0.0448, 0.3822], ["Al", 0.2661, 0.05, 0.1742], ["Al", 0.4413, 0.0761, 0.9396], ["O", 0.9417, 0.2818, 0.036], ["O", 0.8588, 0.4942, 0.912], ["Al", 0.8108, 0.5582, 0.7767], ["O", 0.0145, 0.7737, 0.2361], ["O", 0.0921, 0.8421, 0.423], ["O", 0.7632, 0.1322, 0.1134], ["O", 0.3094, 0.6643, 0.0715], ["O", 0.5577, 0.2994, 0.4555], ["O", 0.0865, 0.0688, 0.3703], ["O", 0.6444, 0.8482, 0.756], ["Al", 0.0588, 0.6997, 0.3689], ["O", 0.7601, 0.7181, 0.2148], ["O", 0.2961, 0.6287, 0.5977], ["O", 0.6752, 0.3874, 0.01], ["O", 0.2894, 0.3396, 0.3765], ["Dy", 0.2284, 0.1665, 0.4484], ["Dy", 0.3803, 0.6378, 0.2449], ["Dy", 0.623, 0.4109, 0.2101], ["O", 0.5856, 0.0595, 0.0092], ["Dy", 0.3344, 0.5497, 0.7915], ["O", 0.1788, 0.6029, 0.3006], ["O", 0.8911, 0.9577, 0.6907], ["O", 0.1498, 0.1181, 0.0887], ["O", 0.0463, 0.3006, 0.7621], ["Dy", 0.2494, 0.2544, 0.7204], ["O", 0.9651, 0.9916, 0.1963], ["Al", 0.4053, 0.7139, 0.5383], ["Dy", 0.016, 0.9855, 0.5371], ["O", 0.658, 0.7559, 0.9967], ["O", 0.2545, 0.1113, 0.8538], ["O", 0.9049, 0.2152, 0.5981], ["O", 0.6465, 0.9948, 0.2602], ["Dy", 0.5966, 0.5682, 0.9449], ["Al", 0.367, 0.3457, 0.9657], ["O", 0.4168, 0.8344, 0.6392], ["Dy", 0.4955, 0.9124, 0.3603], ["Al", 0.4985, 0.8226, 0.7681], ["Al", 0.1508, 0.6821, 0.6356], ["O", 0.7832, 0.1876, 0.3559], ["O", 0.9352, 0.6016, 0.3646], ["O", 0.3419, 0.1252, 0.2853], ["Dy", 0.3702, 0.8288, 0.0101], ["Dy", 0.9295, 0.1783, 0.2148], ["O", 0.5342, 0.2382, 0.2028], ["Dy", 0.1244, 0.3218, 0.0864], ["O", 0.8364, 0.7124, 0.8054], ["O", 0.84, 0.953, 0.4466], ["O", 0.059, 0.6263, 0.5271], ["Dy", 0.9166, 0.148, 0.7777], ["Al", 0.8144, 0.5796, 0.2749], ["O", 0.4553, 0.7004, 0.8501], ["O", 0.1402, 0.3308, 0.553], ["Al", 0.6169, 0.1087, 0.1578], ["O", 0.1666, 0.0821, 0.6175], ["O", 0.0645, 0.3106, 0.2603], ["O", 0.7497, 0.1801, 0.8627], ["Al", 0.623, 0.7324, 0.1471], ["Al", 0.7352, 0.0788, 0.9707], ["Dy", 0.1082, 0.4381, 0.3867], ["Al", 0.914, 0.569, 0.53], ["Al", 0.9948, 0.3405, 0.6156], ["Al", 0.5382, 0.1757, 0.5499], ["O", 0.7818, 0.659, 0.5614], ["O", 0.5662, 0.5897, 0.14], ["O", 0.5196, 0.5958, 0.5317], ["Dy", 0.7551, 0.3089, 0.5037], ["Al", 0.1607, 0.0403, 0.9512], ["O", 0.4914, 0.8129, 0.1888], ["O", 0.4449, 0.4532, 0.2871], ["Dy", 0.2637, 0.9524, 0.7257], ["O", 0.3819, 0.7653, 0.3989], ["O", 0.9884, 0.7653, 0.0003], ["O", 0.6423, 0.2313, 0.6485], ["O", 0.9271, 0.4987, 0.6821], ["Al", 0.653, 0.6399, 0.4754], ["Dy", 0.7452, 0.8721, 0.5868], ["O", 0.6213, 0.793, 0.4488], ["O", 0.8046, 0.9336, 0.9419], ["O", 0.0253, 0.0335, 0.8838], ["Dy", 0.0485, 0.4788, 0.8576], ["O", 0.1426, 0.6192, 0.7764], ["O", 0.4485, 0.2239, 0.8922], ["Dy", 0.6056, 0.3134, 0.8189], ["Dy", 0.9998, 0.8462, 0.8327], ["O", 0.1218, 0.8364, 0.6695], ["O", 0.436, 0.9455, 0.8488], ["O", 0.3812, 0.3955, 0.6811], ["O", 0.8169, 0.4582, 0.1754], ["O", 0.074, 0.504, 0.0439]]}, "run_times": ["r²SCAN and HSE06 on the channel's crystal in our DFT code (4 atoms): 11 s on 16 vCPUs (Intel Xeon).", "melt, quench and vibrations of the glass with PET-MAD, 6 runs (110 atoms): 908 to 1,233 s each on 4 vCPUs (Intel Xeon).", "r²SCAN relaxation of the glass in our DFT code, 6 runs (110 atoms): 151 to 735 s each on 16 vCPUs (AMD EPYC, Intel Xeon).", "levels of the glass in our DFT code, once with HSE06 and twice with dielectric-dependent PBE0, 6 runs (110 atoms): 207 to 403 s each on 16 vCPUs (AMD EPYC, Intel Xeon).", "melt and quench of the insulator on the channel with PET-MAD, 10 runs (292 atoms): 682 to 1,848 s each on 16 vCPUs (AMD EPYC, Intel Xeon).", "r²SCAN relaxation of the stack in our DFT code, 10 runs (382 atoms): 296 to 833 s each on 16 vCPUs (AMD EPYC, Intel Xeon)."]}